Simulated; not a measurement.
{"formula": "RbCdMoF6", "space_group": "Imma", "property": "refractive index and optical absorption", "method": {"name": "r²SCAN+U by independent particles, moved to HSE06's gap, without excitons, local fields, phonons or spin–orbit coupling", "program": "dft", "known_error": "We have no test on magnets, and in our tests on 54 other crystals with direct gaps over 1.2 eV, it missed the refractive index measured below the gap by 3% on average."}, "notes": ["In a magnet one shift for all transitions is crude, and those within an ion's own shell, which colour many such crystals, are missing.", "The onsets share the error of HSE06's gap. In our one test on a magnet of a 4d or 5d metal HSE06's gap was about 2 eV wider than the measured one, and in 44 magnetic insulators of 3d metals it missed by 0.7 eV on average.", "The remaining notes are on the crystal's structure and ground state.", "The gap in r²SCAN+U may be too narrow, but a U on Mo or W can also open a gap in a crystal that is really a metal.", "r²SCAN+U can choose the wrong magnetic order, or give one to a crystal that really has none."], "caution": "Some of these results are doubtful; see the notes after them.", "values": {"refractive_index_at_long_wavelengths": 1.49, "electronic_permittivity": 2.23, "refractive_index_at_589_nm": 1.51, "refractive_index_at_589_nm_by_polarisation": {"along a": 1.51, "along b": 1.5, "along c": 1.51}, "birefringence_at_long_wavelengths": 0.011, "birefringence_at_589_nm": 0.011, "abbe_number": 53, "onset_of_direct_absorption_at_1_per_μm_eV": 5.21, "onset_above_band_gap_eV": 2.02, "onset_of_direct_absorption_at_10_per_μm_eV": 6.75, "direct_absorption_at_589_nm_per_μm": 0, "efficiency_of_an_ideal_solar_cell_0.5_μm_thick_by_direct_absorption_percent": 0.1}, "structure": {"cell": {"a": 7.673, "b": 7.804, "c": 11.229}, "sites": [["Rb", "4e", 0, 0.25, 0.5905], ["Cd", "4c", 0.25, 0.25, 0.25], ["Mo", "4a", 0, 0, 0], ["F", "4e", 0, 0.25, 0.3396], ["F", "4e", 0, 0.25, 0.938], ["F", "16j", 0.1977, 0.0375, 0.1203]], "relaxed_in": "r²SCAN+U (U = 2.7 eV on Mo)", "starting_structure": "a calculated one from the Alexandria database"}, "ground_state": {"method": "r²SCAN+U", "program": "dft", "energy_above_hull_meV_per_atom": 44, "magnetic_order": "antiferromagnetic"}, "notes_on_the_results": {"notes": ["Every transition is moved up by 0.07 eV, which makes the least direct gap 3.19 eV, as in HSE06. That is also its band gap, to within 0.02 eV.", "The transition across r²SCAN+U's least direct gap, at Γ, is forbidden or nearly so: its Kane energy 2|p|²/m is under 0.01 eV. No transition at that point up to 3.0 eV higher has a mean Kane energy of 1 eV.", "Direct absorption that is under 1 per μm, but can still matter in a thick piece, begins at the least direct gap of 3.19 eV.", "Some polarisation reaches 1 per μm at 4.95 eV, but from 5.75 to 6.08 eV none does, and only at 6.29 eV do they all. By axis, it is first reached at 6.09 eV along a, 4.95 eV along b and 6.29 eV along c. In between, the strongest absorption falls back to 0.33 per μm, at 5.78 eV.", "Up to 10 eV, the mean ε₂, smoothed by 0.1 eV, has peaks of 0.16 at 5.3 eV, 1.9 at 8.8 eV and 1.8 at 9.5 eV.", "Sunlight (AM1.5G) offers 1.1 mA/cm² above the band gap of 3.18 eV, of which a film 500 nm thick on a mirror, with no reflection at its front, absorbs 0.0. With only the radiative loss of a perfect absorber with that gap, a film's efficiency would be 0.1%.", "A weaker band lies below the main absorption, and the onset at 1 per μm may be either's."]}, "run_times": {"this_property": ["HSE06 single point with band energies (18 atoms, 16 k-points, bands at 2 k-points, spin-polarised): 17 s on 16 vCPUs (AMD EPYC).", "PBEsol+U single point (18 atoms, 2×2×2 k-mesh, spin-polarised): 10 s on 4 vCPUs (Intel Xeon).", "HSE06 single point (18 atoms, 16 k-points, spin-polarised): 17 s on 16 vCPUs (Intel Xeon).", "r²SCAN+U single point with independent-particle optics (18 atoms, 5×5×5 k-mesh, 161 bands, k·p interpolation between the k-points, spin-polarised): 69 s on 16 vCPUs (Intel Xeon).", "r²SCAN+U single point with independent-particle optics (18 atoms, 5×5×5 k-mesh, 1 k-point for the optics, 42 empty bands, spin-polarised): 31 s on 16 vCPUs (Intel Xeon).", "Together these used 36 vCPU-minutes."]}}